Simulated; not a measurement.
{"formula": "Al11O15N", "space_group": "P1", "property": "point defect", "of": {"defect": "Mg on Al's site", "site": ["Al", "1a", 0.5343, 0.002, 0.4844]}, "method": {"name": "HSE06 supercell at one k-point, with the atoms held where r²SCAN left them after a search in PBEsol, and corrected for its size", "program": "VASP 6.6.1, with our DFT code for the band gap and the permittivities, and pydefect 0.10.1 for the correction"}, "notes": ["But for a few atoms, the crystal's cell is nearly 2 copies of a smaller one. The smaller cell's bands and phonon branches are folded into this one's zone, so a gap may be direct, or a state or mode lie at Γ, only by that folding.", "Only the nearest neighbours are listed, so longer bonds may be left out.", "The remaining notes are on the crystal's structure and ground state.", "The gap in r²SCAN is typically 20 to 30% too narrow, by our tests."], "caution": "Some of these results are doubtful; see the notes after them.", "values": {"host_band_gap_eV": 5.96, "stable_charges": [0, -1], "transition_levels": [{"charges": "0/-1", "above_valence_band_eV": 1.63, "below_conduction_band_eV": 4.32}]}, "structure": {"cell": {"a": 5.58, "b": 5.642, "c": 7.872, "alpha": 89.85, "beta": 88.84, "gamma": 89.77}, "sites": [["Al", "1a", 0, 0, 0], ["Al", "1a", 0.0009, 0.4875, 0.0002], ["Al", "1a", 0.0145, 0.2455, 0.6168], ["Al", "1a", 0.0311, 0.7396, 0.3555], ["Al", "1a", 0.2668, 0.2421, 0.2382], ["Al", "1a", 0.2721, 0.7498, 0.7372], ["Al", "1a", 0.5007, 0.745, 0.1191], ["Al", "1a", 0.5196, 0.236, 0.8568], ["Al", "1a", 0.5343, 0.002, 0.4844], ["Al", "1a", 0.5328, 0.4884, 0.4743], ["Al", "1a", 0.7596, 0.7499, 0.738], ["O", "1a", 0.0163, 0.9745, 0.7453], ["O", "1a", 0.0171, 0.5157, 0.7461], ["O", "1a", 0.035, 0.4869, 0.2278], ["O", "1a", 0.0365, 0.9951, 0.2283], ["O", "1a", 0.242, 0.7405, 0.978], ["O", "1a", 0.2484, 0.2436, 0.9927], ["O", "1a", 0.2812, 0.2465, 0.4818], ["O", "1a", 0.283, 0.7342, 0.4968], ["O", "1a", 0.497, 0.4889, 0.245], ["O", "1a", 0.4975, 0.9958, 0.2508], ["O", "1a", 0.5161, 0.5079, 0.7297], ["O", "1a", 0.7531, 0.2488, 0.4987], ["O", "1a", 0.7619, 0.7383, 0.4896], ["O", "1a", 0.7754, 0.7425, 0.9853], ["O", "1a", 0.7877, 0.2458, 0.972], ["N", "1a", 0.5149, 0.9737, 0.727]], "relaxed_in": "r²SCAN", "starting_structure": "a calculated one from the Materials Project"}, "ground_state": {"method": "r²SCAN", "program": "our DFT code", "energy_above_hull_meV_per_atom": 53, "magnetic_order": "none"}, "notes_on_the_results": {"notes": ["Charges from +1 to −1 were calculated, in a supercell of 108 atoms whose images lie 11.1 Å apart. There, at one mean-value k-point, away from Γ, VASP relaxed ten defect structures with PBEsol, and then, with r²SCAN, the best at each charge that the defect held. A relaxation stops, often at its first step in the second functional, once it is predicted to gain under 4 meV more in the first or 8 meV in the second, and that gain is counted. One that runs out of steps may have up to 50 meV left. The size correction (after Kumagai and Oba) uses a static permittivity of 8.5 to 9.1 by axis. Of three sites it is on the one that is lowest at a charge of −1, by 0.20 and 0.28 eV in PBEsol. Its other charges were started only there, and on another site its levels may differ. Of the eleven sites that Al has, only three were calculated.", "VASP then ran HSE06 on two of the defect's structures and on the perfect cell, with the atoms held. Those are the states that were stable in r²SCAN or might become so, and the hybrid hasn't tested any other charge. The valence-band top is the perfect cell's highest level, moved by r²SCAN's step from its k-point to the true top, and the gap of 6.0 eV is HSE06's by our DFT code.", "As the Fermi level rises through the gap, the defect's charge goes from 0 to −1. (0/−1) lies 1.63 eV above the valence-band top and 4.32 eV below the conduction-band bottom. No positive state was found to be stable in the gap.", "Counting from the valence-band top, the study from r²SCAN's energies, in the same gap, has (0/−1) at 1.81 eV.", "At a charge of −1, it has 5 O at 1.97 to 2.16 Å and 1 N at 2.07 Å, where Al had 5 O at 1.86 to 2.07 Å and 1 N at 1.92 Å. At a charge of 0, with one unpaired electron and 74% of the atoms' spin on one N, it has 5 O at 1.91 to 2.10 Å and 1 N at 2.25 Å, where Al had 5 O at 1.86 to 2.07 Å and 1 N at 1.92 Å.", "HSE06 often makes so wide a gap too narrow, by a few tenths of an eV or, in the widest, by over 2 eV, so levels may lie further from one edge or both than is given, and one just inside the true gap may be missed."], "on_the_method": {"known_error": "Only two deep acceptors' levels were checked, which were 0.06 and 0.13 eV deeper than measured."}}, "run_times": {"this_property": ["Our DFT code, r²SCAN single point (27 atoms, 36 k-points): 31 s on 4 vCPUs (Intel Xeon Platinum 8375C).", "Our DFT code, HSE06 single point with band energies (27 atoms, 24 k-points, bands at 1 k-point): 1.7 min on 16 vCPUs (AMD EPYC).", "Our DFT code, r²SCAN single point with band energies (27 atoms, 72 k-points, bands at 4 k-points): 13 s on 16 vCPUs (AMD EPYC).", "Our DFT code, r²SCAN DFPT Γ-point phonons, permittivity and Born charges with their ground state (27 atoms, 36 k-points, further k-points of its own for the field's response): 62 s on 16 vCPUs (AMD EPYC).", "pydefect, finite-size charge corrections, 11 runs: 2 s each on 4 vCPUs, summing to 22 s.", "Its runs, timed or not, include those on the perfect crystal, and the semilocal search for the defect's structures."]}}